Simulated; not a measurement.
{"series": "W on B's site in BP, at each charge, as a scatterer of heat", "what_changes": "the charge", "about": "These values are gathered from the members' own records, and the series may have further members that aren't given here. A pair of members is compared in the methods that have both. The methods disagree on it if two put it in opposite orders, each by more than any stated margin, and it's otherwise too close to tell if one is within that margin. Signs are counted likewise. A percentage is null where the mean size is within the margin. Agreement between methods doesn't show that they're right.", "quantities": [{"quantity": "the thermal resistivity that 1e20 defects per cm³ add at 300 K, in m K/kW", "methods_and_checks": ["Each value is from VASP's force constants in that method, our T-matrix for one defect, and phono3py's Boltzmann equation, with our own sum over the three lowest branches. HSE06 and PBEsol take part of their force constants from r²SCAN, so the three aren't independent. Scattering by free carriers is left out, and for dopants that give them the measured added resistivity is typically four times r²SCAN's. For other impurities r²SCAN's is typically off by a factor of 1.6, either way. Both missed our pass mark of 1.5. Defects nearly always lower the conductivity, so the tally of signs says little here."], "members": [{"member": "a charge of +1", "r²SCAN": 7.11, "HSE06": 6.8, "PBEsol": 7.15}, {"member": "a charge of 0", "note": "It's rough in r²SCAN and HSE06, for a reason that its own record gives.", "r²SCAN": 7.29, "HSE06": 6.86}, {"member": "a charge of −1", "r²SCAN": 6.84, "HSE06": 6.5, "PBEsol": 6.84}], "agreement": {"all methods": {"on_each_member's_sign": {"agree": 3, "disagree": 0}, "on_each_pair's_order": {"agree": 3, "disagree": 0}}, "HSE06 against r²SCAN": {"on_each_member's_sign": {"agree": 3, "disagree": 0}, "on_each_pair's_order": {"agree": 3, "disagree": 0}, "mean_difference": -0.36, "mean_absolute_difference_as_percent_of_the_mean_size": 5.1, "mean_absolute_difference_in_changes_between_members_as_percent_of_their_mean_size": 26.7}, "PBEsol against r²SCAN": {"on_each_member's_sign": {"agree": 2, "disagree": 0}, "on_each_pair's_order": {"agree": 1, "disagree": 0}, "mean_difference": 0.02, "mean_absolute_difference_as_percent_of_the_mean_size": 0.3, "mean_absolute_difference_in_changes_between_members_as_percent_of_their_mean_size": 14.8}}}, {"quantity": "the fall in the conductivity, as a mean over directions, at 300 K with 1e20 defects per cm³, in per cent", "methods_and_checks": ["Each value is from VASP's force constants in that method, our T-matrix for one defect, and phono3py's Boltzmann equation, with our own sum over the three lowest branches. HSE06 and PBEsol take part of their force constants from r²SCAN, so the three aren't independent. Scattering by free carriers is left out, and for dopants that give them the measured added resistivity is typically four times r²SCAN's. For other impurities r²SCAN's is typically off by a factor of 1.6, either way. Both missed our pass mark of 1.5. Defects nearly always lower the conductivity, so the tally of signs says little here."], "members": [{"member": "a charge of +1", "r²SCAN": 76.3, "HSE06": 77.7, "PBEsol": 77.3}, {"member": "a charge of 0", "note": "It's rough in r²SCAN and HSE06, for a reason that its own record gives.", "r²SCAN": 76.7, "HSE06": 77.9}, {"member": "a charge of −1", "r²SCAN": 75.5, "HSE06": 76.9, "PBEsol": 76.5}], "agreement": {"margin": 1.0, "all methods": {"on_each_member's_sign": {"agree": 3, "disagree": 0}, "on_each_pair's_order": {"agree": 0, "disagree": 0, "too_close_to_tell": 3}}, "HSE06 against r²SCAN": {"on_each_member's_sign": {"agree": 3, "disagree": 0}, "on_each_pair's_order": {"agree": 0, "disagree": 0, "too_close_to_tell": 3}, "mean_difference": 1.33, "mean_absolute_difference_as_percent_of_the_mean_size": 1.8, "mean_absolute_difference_in_changes_between_members_as_percent_of_their_mean_size": null}, "PBEsol against r²SCAN": {"on_each_member's_sign": {"agree": 2, "disagree": 0}, "on_each_pair's_order": {"agree": 0, "disagree": 0, "too_close_to_tell": 1}, "mean_difference": 1.0, "mean_absolute_difference_as_percent_of_the_mean_size": 1.3, "mean_absolute_difference_in_changes_between_members_as_percent_of_their_mean_size": null}}}, {"quantity": "the guest's mean stiffness against being moved alone, as a change in per cent from that of the atom that it replaces", "methods_and_checks": ["Each value is from VASP's force constants in that method, our T-matrix for one defect, and phono3py's Boltzmann equation, with our own sum over the three lowest branches. HSE06 and PBEsol take part of their force constants from r²SCAN, so the three aren't independent. Scattering by free carriers is left out, and for dopants that give them the measured added resistivity is typically four times r²SCAN's. For other impurities r²SCAN's is typically off by a factor of 1.6, either way. Both missed our pass mark of 1.5."], "members": [{"member": "a charge of +1", "r²SCAN": 36.0, "HSE06": 28.0, "PBEsol": 32.0}, {"member": "a charge of 0", "note": "It's rough in r²SCAN and HSE06, for a reason that its own record gives.", "r²SCAN": 51.0, "HSE06": 48.0}, {"member": "a charge of −1", "r²SCAN": 70.0, "HSE06": 63.0, "PBEsol": 63.0}], "agreement": {"margin": 2.0, "all methods": {"on_each_member's_sign": {"agree": 3, "disagree": 0}, "on_each_pair's_order": {"agree": 3, "disagree": 0}}, "HSE06 against r²SCAN": {"on_each_member's_sign": {"agree": 3, "disagree": 0}, "on_each_pair's_order": {"agree": 3, "disagree": 0}, "mean_difference": -6.0, "mean_absolute_difference_as_percent_of_the_mean_size": 11.5, "mean_absolute_difference_in_changes_between_members_as_percent_of_their_mean_size": 14.7}, "PBEsol against r²SCAN": {"on_each_member's_sign": {"agree": 2, "disagree": 0}, "on_each_pair's_order": {"agree": 1, "disagree": 0}, "mean_difference": -5.5, "mean_absolute_difference_as_percent_of_the_mean_size": 10.4, "mean_absolute_difference_in_changes_between_members_as_percent_of_their_mean_size": 8.8}}}]}